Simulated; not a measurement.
{"formula": "CrSiTe3", "space_group": "R-3", "property": "magnetic ordering temperature, exchange couplings and magnons", "method": {"name": "r²SCAN+rVV10 fit to collinear orders' energies, with a classical Monte Carlo", "program": "The DFT code and UppASD 6.0.2", "known_error": "On insulators in our tests, it came within a quarter of the measured ordering temperature for 8 of 17, and was mostly too high."}, "notes": ["The couplings are from the energies of collinear orders, with the relaxed crystal held. 12 runs were made, in cells of up to 20 atoms. The k-meshes have 36 to 81 points.", "The Curie–Weiss temperature is much rougher than an ordering temperature, and can have the wrong sign where couplings compete.", "A coupling's neighbours are the number of such pairs that an atom of its first site has, on average.", "With the same couplings, quantum spins S would have mean-field and Curie–Weiss temperatures (S + 1)/S times as large as these classical ones.", "For Cr, Mn, Fe and Ni, r²SCAN's couplings are about 1.2 to 2.2 times too strong (judging by Alaei et al., arXiv:2504.15764). Classical spins order too low, which partly hides that in the temperature.", "The values leave out spin–orbit coupling.", "The remaining notes are on the crystal's structure and ground state.", "Without a U, the gap in r²SCAN+rVV10 of a compound with moments on an open d shell can be several times too narrow.", "With spin–orbit coupling a gap in r²SCAN+rVV10 is usually too narrow, so it needn't be nearer the real one than the gap without.", "r²SCAN+rVV10 can choose the wrong magnetic order, or give one to a crystal that really has none."], "caution": "Some of these results are doubtful; see the notes after them.", "structure": {"cell": {"a": 6.81, "c": 20.848}, "sites": [["Cr", "6c", 0, 0, 0.166], ["Si", "6c", 0, 0, 0.4455], ["Te", "18f", 0.0023, 0.3612, 0.4174]], "relaxed_in": "r²SCAN+rVV10", "starting_structure": "a calculated one from the Materials Project"}, "values": {"curie_temperature_K": 98, "mean_field_temperature_K": 166, "curie_weiss_temperature_K": 166, "model_keeps_the_order": true, "magnon_bandwidth_meV": 57, "spin_wave_stiffness_meV_Å2": 86, "exchange_stiffness_pJ_per_m": 0.74, "mean_spins_with_what_they_induce_μB": {"Cr": 3.0}, "chief_couplings": [{"pair": "Cr–Cr", "distance_Å": 3.93, "neighbours": 3, "J_meV": 12.5}, {"pair": "Cr–Cr", "distance_Å": 7.86, "neighbours": 3, "J_meV": 1.1}, {"pair": "Cr–Cr", "distance_Å": 7.98, "neighbours": 6, "J_meV": 0.37}]}, "measured": ["Measured: Curie temperature 33.2 K (by neutron diffraction, on a single crystal).", "Measured: Curie temperature 33 K.", "Measured: Curie temperature 33 K (bulk, approximate).", "Measured: spin stiffness 20 meV Å² (give or take 3, a mean over directions, at low temperatures, from magnetisation by Bloch's law, on single crystals)."], "ground_state": {"method": "r²SCAN+rVV10", "program": "dft", "energy_above_hull_meV_per_atom": 0, "magnetic_order": "ferromagnetic"}, "notes_on_the_results": {"notes": ["They are fitted to E = −Σ J e·e over pairs of unit vectors, so a positive J favours parallel spins. There are 5 couplings, out to 8.0 Å, which take in those of longer bonds. Of the couplings, 2 are too small to tell from none, and taken as none. The fit misses the energies by 0.62 meV per spin, where those energies span 44 meV per spin. So large a misfit could hide weak couplings that matter, so the results are rough.", "All of one atom's couplings add up to: Cr +42.9 meV.", "In the model this order is stable against every small turn, so no spiral, canting or other order lies lower.", "The magnons are from linear spin-wave theory without anisotropy. Their stiffness is the geometric mean of three principal values that run from 35 to 130 meV Å²."]}, "run_times": {"this_property": ["r²SCAN+rVV10 single point, 2 runs (10 atoms, 81 k-points, spin-polarised): 35 to 58 s each on 4 vCPUs (AMD EPYC).", "r²SCAN+rVV10 single point, 10 runs (20 atoms, spin-polarised): from 13 s (49 k-points) to 88 s (48 k-points) on 16 vCPUs, summing to 7.4 min.", "UppASD, classical Heisenberg Monte Carlo temperature scan with the model's ground state and spin waves (2 spins and 12 couplings per cell, supercells of some thousands of spins): 19 s on 16 vCPUs (AMD EPYC).", "Together these used 2.2 vCPU-hours."]}}